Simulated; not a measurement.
{"formula": "Pb", "space_group": "Fm-3m", "property": "sound speeds, the Debye temperature, and rough estimates of the thermal conductivity", "method": {"name": "Christoffel's equation for sound, starting from the crystal as relaxed in BEEF-vdW", "program": "VASP 6.6.1", "run_in": "BEEF-vdW", "by_quantity": ["Debye temperature, longitudinal speed of sound, transverse speed of sound: BEEF-vdW, from the elastic constants"], "in_general": "The elastic constants, from strained cells in the ground state's own method, give the speeds and the Debye temperature. Cahill's model gives the conductivity of a glass, and Slack's formula a rough one for the crystal, with no scattering calculated and the anharmonicity guessed from Poisson's ratio. In our test on 51 measured crystals, with r²SCAN's elastic constants, Slack's was typically off by a factor of 2.6, either way. The ground state's own program gives the stresses. Our own scripts fit the elastic constants to them, and apply the published formulas."}, "structure": {"cell": {"a": 5.105}, "sites": [["Pb", "4a", 0, 0, 0]], "relaxed_in": "BEEF-vdW", "starting_structure": "a measured one from the Crystallography Open Database"}, "values": {"longitudinal_sound_speed_of_a_polycrystal_in_km/s": 2.21, "shear_sound_speed_of_a_polycrystal_in_km/s": 1.03, "Debye_mean_of_the_sound_speeds_in_km/s": 1.15, "highest_sound_speed_in_any_direction_in_km/s": 2.38, "lowest_sound_speed_in_any_direction_in_km/s": 0.75, "acoustic_impedance_of_a_polycrystal_in_MRayl": 22.9, "Debye_temperature_from_the_elastic_constants_in_K": 106, "least_lattice_thermal_conductivity_at_300_K_by_Cahill's_model_in_W/(m_K)": 0.23, "lattice_thermal_conductivity_at_300_K_by_Slack's_formula_in_W/(m_K)": null}, "notes_on_the_results": {"notes": ["Sound, from the elastic constants by VASP's BEEF-vdW: in a polycrystal 2.21 km/s lengthwise and 1.03 in shear, from a bulk modulus of 36.0 GPa, a shear modulus of 11.0 GPa and a density of 10.35 g/cm³. Its acoustic impedance is 22.9 MRayl.", "The three waves' speeds in km/s are 2.06, 1.27 and 1.27 along a. Over all directions they range from 0.75 to 2.38.", "Debye temperature: 106 K, from a mean speed of 1.15 km/s, which is over the single crystal's directions and weights the slowest waves most.", "Cahill's model gives 0.23 W/(m K) at 300 K for the conductivity that its lattice would have as a glass, which is roughly the least that it could have.", "In BEEF-vdW it is a metal, whose electrons carry and scatter heat, so Slack's estimate is left out."]}, "run_times": {"this_calculation": ["The learned potential PET-OMat, finite-difference Hessian to precondition DFT's relaxation, 2 runs (1 atom): 1 s each on 4 vCPUs (AMD EPYC).", "VASP, BEEF-vdW relaxation in a fixed cell for the elastic constants, 2 runs (1 atom, 23×23×23 k-mesh, 1 step): 77 to 79 s each on 16 vCPUs (AMD EPYC).", "Together these used 42 vCPU-minutes."]}}